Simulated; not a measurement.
{"formula": "CaCuZn4", "space_group": "Pmma", "property": "Bader charges", "method": {"name": "r²SCAN, with Bader's analysis of the density", "program": "our DFT code", "known_error": "In our tests on over 100 crystals, our DFT code's and VASP's mean charges of an element differed by 0.01 e in the median, and by about 0.3 e at most, in perchlorates, where our DFT code's match a calculation with all the electrons."}, "notes": ["Sites are numbered by element in the order of the structure's list, and are given only where an element's atoms differ by 0.05 e or more.", "A Bader charge is not an oxidation state: in a salt it's usually smaller, and in an alloy it also counts how the atoms share the space.", "Our own script averages the atoms' charges, and gives any maximum of the density on a bond between two like atoms of a non-metal or metalloid to those atoms.", "Electrons between the atoms, as in an electride, count as an atom's unless the density has a maximum there."], "structure": {"cell": {"a": 7.542, "b": 3.95, "c": 6.84}, "sites": [["Ca", "2e", 0.25, 0, 0.3848], ["Cu", "2e", 0.25, 0, 0.7952], ["Zn", "2a", 0, 0, 0], ["Zn", "2f", 0.25, 0.5, 0.0427], ["Zn", "4j", 0.061, 0.5, 0.6981]], "relaxed_in": "r²SCAN", "starting_structure": "a calculated one from the Alexandria database"}, "values": {"mean_charges_e": {"Ca": 1.36, "Cu": -0.57, "Zn": -0.2}, "charges_of_unlike_sites_e": {"Zn1": -0.04, "Zn2": -0.18, "Zn3": -0.28}, "mean_basin_volumes_Å3": {"Ca": 13.9, "Cu": 15.5, "Zn": 18.1}}, "ground_state": {"method": "r²SCAN", "program": "our DFT code", "energy_above_hull_meV_per_atom": 71, "magnetic_order": "none"}, "run_times": {"this_property": ["Our DFT code, r²SCAN single point with Bader charges (12 atoms, 450 k-points): 14 s on 16 vCPUs (AMD EPYC)."]}}